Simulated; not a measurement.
{"formula": "PtGe", "space_group": "Pnma", "property": "relaxed structure and ground state", "method": {"name": "r²SCANh", "program": "dft", "in_general": "The crystal is relaxed with density functional theory in a plane-wave PAW code, using r²SCANh, a hybrid of r²SCAN with a tenth of exact exchange, with spin. DFT starts from a learned potential's guess (PET-MAD or PET-OMat) where that lies near the starting structure, and from the starting structure too where the guess goes far. A few collinear magnetic orders are tried wherever a moment survives, and the relaxation keeps the starting symmetry unless such an order lowers it. All this is at 0 K, for perfectly ordered crystals, without zero-point energy, spin–orbit coupling, a Hubbard U or long-range dispersion forces. Here r²SCAN relaxes each crystal first and searches its magnetic orders. r²SCANh then relaxes it again on a coarser k-mesh, and its energy is corrected to the usual mesh by the change that r²SCAN shows between the two. That leaves an error of about 2 meV per atom in an insulator, and up to 20 in a metal. Where both functionals give a crystal no moments and a gap of over 0.15 eV, and r²SCAN shows that the coarser mesh displaces its structure, that is corrected in the same way."}, "notes": ["r²SCANh began from r²SCAN's result, and ran on a coarser k-mesh. Its energy is corrected to the usual mesh by the change that r²SCAN shows between the two, which in a metal leaves it uncertain by 5 to 20 meV per atom."], "values": {"volume_Å3_per_atom": 16.26, "density_g_per_cm3": 13.67, "formation_energy_eV_per_atom": -0.524, "band_gap_eV": 0.0, "magnetic_order": "none"}, "structure": {"cell": {"a": 5.79, "b": 3.668, "c": 6.126}, "sites": [["Pt", "4c", 0.0047, 0.25, 0.1925], ["Ge", "4c", 0.3138, 0.25, 0.9146]], "relaxed_in": "r²SCANh", "starting_structure": "a measured one from the Crystallography Open Database", "before_relaxation": {"space_group": "Pnma", "cell": {"a": 5.719, "b": 3.697, "c": 6.084}, "sites": [["Pt", "4c", 0.0005, 0.25, 0.1908], ["Ge", "4c", 0.315, 0.25, 0.91]]}}, "measured": ["Measured at an unlisted temperature: a = 5.719 Å, b = 3.697 Å and c = 6.084 Å (Graeber et al., Acta Crystallographica B 29, 1991, 1973; COD 2107071). The relaxed volume is 1.1% larger. In the measured cell, the relaxed fractional coordinates put every atom within 0.03 Å of its measured place."], "notes_on_the_results": {"notes": ["Relaxed PtGe: space group Pnma, 8 atoms in the primitive cell, 16.26 Å³ per atom, 13.67 g/cm³", "Neighbours: Pt has 6 Ge at 2.47 to 2.68 Å and 4 Pt (2 at 2.98 and 2 at 2.99 Å). Ge has 6 Pt at 2.47 to 2.68 Å. The shortest Ge–Ge distance is 3.02 Å.", "Formation energy: −0.524 eV per atom, from fcc Pt (space group Fm-3m, ferromagnetic in the lowest state that our search found in r²SCANh, unlike the real metal) and Ge (space group Fd-3m).", "Magnetism: no moments. No lower state with moments came from a search in r²SCAN, or from a start with high spins in r²SCANh.", "r²SCAN had relaxed the crystal to 16.42 Å³ per atom.", "Band gap (r²SCANh): none, so it is a metal."]}, "run_times": {"this_calculation": ["r²SCAN single point, 7 runs (8 atoms): from 9 s (72 k-points, spin-polarised) to 44 s (648 k-points) on 4 vCPUs, summing to 3.0 min.", "r²SCAN relaxation, 2 runs (8 atoms): 8 s (300 k-points, 5 steps) and 10 s (648 k-points, 4 steps) on 16 vCPUs (AMD EPYC).", "r²SCANh single point, 3 runs (8 atoms, 108 k-points): from 48 s to 2.8 min (spin-polarised) on 16 vCPUs, summing to 5.1 min.", "r²SCANh relaxation (8 atoms, 108 k-points, 7 steps): 6.3 min on 16 vCPUs (Intel Xeon).", "Together these used 3.3 vCPU-hours."]}}